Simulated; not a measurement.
{"formula": "FeS2", "space_group": "Pnnm", "property": "point defect", "of": {"defect": "As on S's site"}, "method": {"name": "DD-RSH-CAM supercell at one k-point, with the atoms held where r²SCAN left them after a search in PBEsol, and corrected for its size", "program": "VASP 6.6.1, with our DFT code for the band gap and the permittivities, our DFT code for the step to the valence-band top, and pydefect 0.10.1 for the correction", "known_error": "Four deep acceptors' levels were 0.4 to 1.2 eV deeper than measured. Any check of this hybrid's levels against measurement, here or in the notes, used r²SCAN's step from the supercell's highest filled level to the valence-band top. None was repeated with the hybrid's own step, which is used here. That step is calculated in our DFT code, and is taken to be the same in VASP."}, "notes": ["Charges from +1 to −1 were calculated, in a supercell of 60 atoms whose images lie 9.7 Å apart. There, at one mean-value k-point, away from Γ, VASP relaxed eight defect structures with PBEsol, and then, with r²SCAN, the best at each charge that the defect held. A relaxation stops, often at its first step in the second functional, once it is predicted to gain under 4 meV more in the first or 8 meV in the second, and that gain is counted. One that runs out of steps may have up to 50 meV left. The size correction (after Kumagai and Oba) uses a static permittivity of 16 to 20 by axis.", "Only the nearest neighbours are listed, so longer bonds may be left out.", "The remaining notes are on the crystal's structure and ground state.", "The gap in r²SCAN is typically 20 to 30% too narrow, by our tests."], "caution": "Some of these results are doubtful; see the notes after them.", "structure": {"cell": {"a": 4.431, "b": 5.401, "c": 3.379}, "sites": [["Fe", "2a", 0, 0, 0], ["S", "4g", 0.201, 0.3778, 0]], "relaxed_in": "r²SCAN", "starting_structure": "a measured one from the Crystallography Open Database"}, "values": {"host_band_gap_eV": 2.17, "stable_charges": [0, -1], "transition_levels": [{"charges": "0/-1", "above_valence_band_eV": 1.47, "below_conduction_band_eV": 0.71}]}, "ground_state": {"method": "r²SCAN", "program": "our DFT code", "energy_above_hull_meV_per_atom": 0, "magnetic_order": "none"}, "notes_on_the_results": {"notes": ["VASP then ran DD-RSH-CAM on three of the defect's structures and on the perfect cell, with the atoms held. Those are the states that were stable in r²SCAN or might become so, and the hybrid hasn't tested any other charge. The valence-band top is the perfect cell's highest level, moved by DD-RSH-CAM's own step from its k-point to the true top, and the gap of 2.2 eV is DD-RSH-CAM's by our DFT code. The step from the perfect cell's highest filled level to the valence-band top is 0.54 eV, by two DD-RSH-CAM runs in our DFT code on r²SCAN's structures: the perfect supercell at its one k-point, and the crystal's own cell on a k-mesh. Having only one k-point shifts that level, usually downwards through the exact exchange, and counting the step from it cancels that error. DD-RSH-CAM's share of exact exchange falls from 100% at short range to 7% at long range, which is the inverse of the crystal's electronic permittivity, and is half way between at 0.3 Å. Where a band edge is made of d levels whose shell isn't full, DD-RSH-CAM's gap can be far too wide: by 1 to 3 eV in the monoxides from MnO to NiO (Liu et al., 2020, J. Phys.: Condens. Matter 32, 015502). In our tests it is 0.7 eV too wide in TiO₂, whose shell is empty, and in LiCoO₂, whose cobalt has no moment, it is 6.5 eV where HSE06 gives 4.2.", "As the Fermi level rises through the gap, the defect's charge goes from 0 to −1. (0/−1) lies 1.47 eV above the valence-band top and 0.71 eV below the conduction-band bottom. No positive state was found to be stable in the gap (though the crossing (+1/0) lies only 0.44 eV inside the valence band).", "Counting from the valence-band top, the study from r²SCAN's energies, in HSE06's gap of 2.2 eV, has (0/−1) shallow, about 0.034 eV from the valence-band top by a hydrogen-like model. Not all of that study's levels are settled.", "At a charge of −1, it has 1 S at 2.27 Å and 3 Fe at 2.30 Å, where S had 1 S at 2.22 Å and 3 Fe at 2.24 Å. At a charge of 0, with one unpaired electron and 69% of the atoms' spin on one Fe, it has 1 S at 2.23 Å and 3 Fe at 2.31 to 2.36 Å, where S had 1 S at 2.22 Å and 3 Fe at 2.24 Å.", "At a charge of +1, DD-RSH-CAM leaves a force of 1.7 eV/Å, net of any in the perfect cell, on an atom of a localised state that misses being stable by 0.44 eV, so that state might gain up to some tenths of an eV by relaxing."]}, "run_times": {"this_property": ["Our DFT code, r²SCAN DFPT permittivity and Born charges with their ground state (6 atoms, 200 k-points, further k-points of its own for the field's response): 24 s on 4 vCPUs (Intel Xeon).", "Our DFT code, RPA@r²SCAN dielectric matrix at one q-point with its ground state (6 atoms, 8 k-points, 726 empty bands, 150 eV screening cutoff): 16 s on 4 vCPUs (Intel Xeon).", "Our DFT code, DD-RSH-CAM single point (6 atoms, 250 k-points): 43 s on 16 vCPUs (Intel Xeon).", "Our DFT code, DD-RSH-CAM's screened stand-in single point with band energies (6 atoms, 250 k-points, bands at 10 k-points): 2.7 min on 16 vCPUs (Intel Xeon).", "Our DFT code, r²SCAN single point (6 atoms, 120 k-points): 3 s on 4 vCPUs (Intel Xeon 6975P-C).", "Our DFT code, HSE06 single point with band energies (6 atoms, 250 k-points, bands at 10 k-points): 1.9 min on 16 vCPUs (Intel Xeon).", "Our DFT code, r²SCAN single point with band energies (6 atoms, 324 k-points, bands at 4 k-points): 12 s on 4 vCPUs (AMD EPYC 7R43).", "Our DFT code, r²SCAN DFPT Γ-point phonons, permittivity and Born charges with their ground state (6 atoms, 200 k-points, further k-points of its own for the field's response): 47 s on 4 vCPUs (Intel Xeon Platinum 8275CL).", "pydefect, finite-size charge corrections, 10 runs: 2 to 3 s each on 4 vCPUs, summing to 21 s.", "Our DFT code, DD-RSH-CAM single point of the perfect supercell for the step to the valence-band top (60 atoms, 1 k-point): 12 s on 16 vCPUs (Intel Xeon).", "Our DFT code, DD-RSH-CAM single point with band edges for the step to the valence-band top (6 atoms, 240 k-points): 8 s on 16 vCPUs (Intel Xeon).", "Its runs, timed or not, include those on the perfect crystal, and the semilocal search for the defect's structures."]}}